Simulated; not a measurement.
{"formula": "Na4Zr2Si3O12", "space_group": "R-3c", "property": "band gap", "method": {"name": "HSE06, without phonons or spin–orbit coupling, but for the values that name the coupling", "program": "dft"}, "notes": ["The remaining notes are on the crystal's structure and ground state.", "A measured crystal that otherwise matches it is reported with a distortion to a lower symmetry, which the calculated one lacks."], "values": {"band_gap_eV": 6.1, "gap_type": "direct", "valence_top_at": "Γ", "conduction_bottom_at": "Γ", "least_direct_gap_eV": 6.1, "band_gap_with_spin_orbit_eV": 6.1}, "structure": {"cell": {"a": 9.225, "c": 21.987}, "sites": [["Na", "6b", 0, 0, 0], ["Na", "18e", 0.3675, 0, 0.25], ["Zr", "12c", 0, 0, 0.146], ["Si", "18e", 0.7022, 0, 0.25], ["O", "36f", 0.012, 0.2003, 0.6902], ["O", "36f", 0.0176, 0.1844, 0.417]], "relaxed_in": "r²SCAN", "starting_structure": "a measured one from the Crystallography Open Database"}, "ground_state": {"method": "r²SCAN", "program": "dft", "energy_above_hull_meV_per_atom": 2, "band_gap_eV": 5.07, "magnetic_order": "none"}, "notes_on_the_results": {"notes": ["Spin–orbit coupling doesn't change the gap in r²SCAN on this structure, and so is taken not to change HSE06's.", "The remaining notes are on the crystal's structure and ground state.", "The crystal's relaxation began in space group R3c with 42 atoms in the primitive cell, and ended within 0.03 Å of the higher symmetry of space group R-3c."], "on_the_method": {"known_error": "In our tests on 19 crystals other than halides to which it gave over 6 eV, HSE06 missed the measured gap, mostly an edge of absorption, by 0.65 eV on average, and was usually too narrow."}}, "run_times": {"this_property": ["HSE06 single point (42 atoms, 2×2×2 k-mesh): 18 s on 16 vCPUs (AMD EPYC).", "r²SCAN+SOC single point with band energies (42 atoms, 3×3×3 k-mesh, with a search for the band edges over many further k-points): 39 s on 16 vCPUs (AMD EPYC).", "Together these used 15 vCPU-minutes.", "Of these, the runs added for a study of the band edges with spin–orbit coupling (methods run: r²SCAN+SOC) used 10 vCPU-minutes.", "A calculation may also rest on runs that weren't added for it."]}}